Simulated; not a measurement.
{"formula": "Ge4SeS3", "space_group": "P-1", "property": "a dopant's or impurity's charge states, levels and formation energy", "of": {"defect": "interstitial Mn"}, "series": ["Guests between the atoms in Ge4SeS3 (P-1)", "Mn between the atoms in different crystals"], "results": {"r²SCAN+rVV10": {"method": {"name": "r²SCAN+rVV10 supercell at one k-point, searched from several starting structures in PBEsol, with more supplied afterwards, corrected for its size, and set against HSE06's band edges, with the energies of the states that are stable or nearly so from a larger supercell of 144 atoms at four k-points", "program": "VASP 6.6.1 for the supercells and the alignment of the band edges, and our DFT code for the host's permittivities, gap in HSE06 and competing phases, with our own scripts for the search, the relaxations and the size correction", "known_error": "As it's run here, against 10 measured levels of interstitials (all in Si or Ge), this method was 0.08 eV off on average, or 7% of the gap (18% at worst), where guessing mid-gap is 27% off. Any that it didn't find in the gap (2) count as at its edge. That passed our mark. The tests of the method as it's run here weren't blind: the calculation, and our rules for which values count, were refined after results on those cases had been seen, though nothing was fitted to them. Formation energies were checked only for 8 interstitial 3d metals in Si, and were 0.43 eV (16%) from measured ones on average, and mostly too low.", "formation_energies": "They are VASP's, all raised by 0.01 eV, which is our DFT code's difference from it on single points at a charge of 0, each with its own elements. That is because VASP's PAW files here are lighter."}, "values": {"host_band_gap_in_HSE06_eV": 1.62, "stable_charges": [2, 0], "transition_levels": [{"charges": "+2/0", "above_valence_band_eV": 0.72, "below_conduction_band_eV": 0.9}], "formation_energy_with_fermi_level_at_valence_band_top_eV": {"+2": 0.87, "+1": 1.74, "0": 2.31, "-1": 4.27, "-2": 5.66, "-3": 7.28}, "formation_energy_with_fermi_level_in_mid_gap_eV": 2.31, "growth_for_these_energies": {"favours_the_defect": "most", "chemical_potentials_from_elements_at_0_K_eV": {"Mn": -1.8}, "in_equilibrium_with": ["the phases into which the crystal would decompose, in its place", "elemental Ge", "solid GeS₂ from the Materials Project", "solid Mn₂GeS₄"]}, "unpaired_electrons": {"+2": 5, "0": 5}, "capture_of_a_carrier": {"check_of_the_relaxation_energy": {"method": "r²SCAN+rVV10 in VASP, on its own structures, corrected for each cell's size", "in_the_first_supercell_at_one_k_point_eV": 0.39, "in_144_atoms_with_four_k_points_eV": 0.49}, "charge_before": 1, "captures": "hole", "zero_phonon_line_eV": 0.87, "relaxation_energy_eV": 0.39, "mean_phonon_energy_meV": 18, "huang_rhys_factor": 21.3, "classical_barrier_to_nonradiative_capture_eV": 0.15, "emission_peak_if_radiative_eV": 0.49, "emission_width_at_300_K_eV": 0.34}, "further_charges_may_be_stable": true}, "bader_charges": {"method": "Bader's partition of r²SCAN+rVV10's density in our DFT code, on VASP's structures and spins, in units of e. They are usually much smaller than formal charges.", "by_the_cell's_charge": {"+2": {"guest": 1.09, "nearest_neighbours": [{"element": "Ge", "count": 3, "mean_charge": 0.76, "in_the_perfect_crystal": 0.82}, {"element": "S", "count": 3, "mean_charge": -0.91, "in_the_perfect_crystal": -0.86}]}, "0": {"guest": 1.11, "nearest_neighbours": [{"element": "Ge", "count": 1, "mean_charge": 0.36, "in_the_perfect_crystal": 0.8}, {"element": "Se", "count": 1, "mean_charge": -0.78, "in_the_perfect_crystal": -0.68}, {"element": "S", "count": 2, "mean_charge": -0.95, "in_the_perfect_crystal": -0.86}]}}}, "second_code": {"method": "Our DFT code repeated the stable states in r²SCAN+rVV10 as single points on VASP's structures and spins, with its own PAW files and its own energies of the elements. It then searched each for a lower electronic state, with the spin free and the atoms held. The structures, the band edges, any change in a larger supercell and any hydrogen-like estimate are taken from the first calculation, so those aren't checked.", "levels_above_valence_band": {"(+2/0)": {"VASP_eV": 0.72, "dft_eV": 0.73, "difference_as_percent_of_the_gap": 0.6}}, "formation_energy_from_the_elements_in_mid_gap": {"VASP_eV": 0.5, "dft_eV": 0.51, "difference_as_percent": 1.8}, "search_by_charge": {"+2": "It found no state more than 0.05 eV lower.", "0": "It found no state more than 0.05 eV lower."}}}, "HSE06": {"method": {"name": "HSE06 supercell at one k-point, with the atoms relaxed from where r²SCAN+rVV10 left them after a search in PBEsol, and also from where the other hybrid did, and from the structures that were supplied afterwards, and corrected for its size, with r²SCAN+rVV10's changes of energy in a larger supercell of 144 atoms at four k-points", "program": "Our DFT code, after the semilocal runs in VASP 6.6.1, with our own scripts for the search, the relaxations and the size correction", "known_error": "As it's run here, against 9 measured levels of interstitials (all in Si or Ge), this method was 0.13 eV off on average, or 12% of the gap (28% at worst), where guessing mid-gap is 26% off. Any that it didn't find in the gap (2) count as at its edge. That missed our pass mark, since it lacked over a fifth of the levels. It gave no value for 1 more. The tests of the method as it's run here weren't blind: the calculation, and our rules for which values count, were refined after results on those cases had been seen, though nothing was fitted to them."}, "values": {"host_band_gap_eV": 1.64, "stable_charges": [2, 0], "transition_levels": [{"charges": "+2/0", "above_valence_band_eV": 0.71, "below_conduction_band_eV": 0.93}]}}, "DD-RSH-CAM": {"method": {"name": "DD-RSH-CAM supercell at one k-point, with the atoms relaxed from where r²SCAN+rVV10 left them after a search in PBEsol, and from the structures that were supplied afterwards, and corrected for its size, with r²SCAN+rVV10's changes of energy in a larger supercell of 144 atoms at four k-points", "program": "Our DFT code, after the semilocal runs in VASP 6.6.1, with our own scripts for the search, the relaxations and the size correction", "known_error": "As it's run here, against 9 measured levels of interstitials (all in Si or Ge), this method was 0.23 eV off on average, or 20% of the gap (54% at worst), and mostly too high, where guessing mid-gap is 26% off. Any that it didn't find in the gap (2) count as at its edge. That missed our pass mark, since it lacked over a fifth of the levels. It gave no value for 1 more. The tests of the method as it's run here weren't blind: the calculation, and our rules for which values count, were refined after results on those cases had been seen, though nothing was fitted to them."}, "values": {"host_band_gap_eV": 1.57, "stable_charges": [2, 0], "transition_levels": [{"charges": "+2/0", "above_valence_band_eV": 0.64, "below_conduction_band_eV": 0.93}]}}}, "formation_energy_from_the_elements_in_mid_gap": {"about": "The guest comes from its element at 0 K, and any atom that it replaces returns to its own, so no compound limits their chemical potentials. The Fermi level is in the middle of HSE06's gap, and each method has its own lowest charge there. The elements have r²SCAN's structures and magnetic orders in each method, but for weak moments and moves worth under 0.05 eV, and any change that r²SCAN found in a larger supercell is added in each. Unless it's noted otherwise, the r²SCAN and rev-vdW-DF2 values are VASP's, shifted by our DFT code's difference from it on single points in r²SCAN. The HSE06 value comes from the same code and supercells as its levels, with no dispersion forces. The rev-vdW-DF2 value comes from single points in VASP on r²SCAN's structures and spins, at each charge within 0.5 eV of the lowest in r²SCAN. HSE06's and rev-vdW-DF2's formation energies haven't been checked against measurements. HSE06's value rests on elemental Mn, and a hybrid is poorly suited to a magnetic metal.", "r²SCAN+rVV10": {"program": "VASP, shifted towards our DFT code", "charge": 0, "energy_eV": 0.51}, "HSE06": {"program": "our DFT code", "charge": 0, "energy_eV": -0.13, "by_charge_with_fermi_level_at_valence_band_top_eV": {"+2": -1.54, "0": -0.13}}, "rev-vdW-DF2": {"program": "VASP, shifted towards our DFT code", "charge": 0, "energy_eV": 1.26}, "agreement": {"on_the_sign": "they disagree", "spread_eV": 1.39, "spread_as_percent_of_the_mean_size": 219}}, "explaining_quantities": {"about": "These are for the first supercell, and the charges that came out stable, except those whose energy is only an estimate. Each functional relaxes from the last one's structure, and stops once it's predicted to gain under 8 meV more (16 in r²SCAN, after its first step), so distances may be a few hundredths of an Å off its own minimum, or still the last one's. One k-point can split bonds that should be equal, by as much as 6% for a soft centre in a narrow gap, and so a splitting of that size doesn't show a real distortion. A guest's move off its site may be false too. Orbitals are Kohn–Sham ones at the supercell's one k-point, which misses the band edges, and count from that functional's own valence-band top with no correction for the cell's charge, so they aren't transition levels. The nearest atoms needn't all be bonded.", "host_band_edges_on_r²SCAN+rVV10's_structure_with_the_mean_potentials_aligned": {"r²SCAN+rVV10": {"valence_band_top_eV": 0.0, "conduction_band_bottom_eV": 1.24}, "HSE06": {"valence_band_top_eV": -0.19, "conduction_band_bottom_eV": 1.43}}, "host_static_permittivity_in_r²SCAN_principal_values": [16.8, 17.2, 20.9], "r²SCAN+rVV10": {"moments_and_shares": "within VASP's atomic spheres", "by_charge": {"+2": {"nearest_atoms_Å": {"S": [2.34, 2.41, 2.41], "Ge": [2.53, 2.74, 2.8]}, "largest_move_of_a_host_atom_Å": 0.49, "the_cell's_moment_μB": 5, "moment_on_the_guest_μB": 4.13, "highest_filled_orbital": {"eV": -0.14, "percent_on_the_guest": 12}, "lowest_empty_orbital": {"eV": 1.14, "percent_on_the_guest": 28}}, "0": {"no_atom_moved_in_this_functional": true, "nearest_atoms_Å": {"S": [2.36, 2.41], "Se": [2.54], "Ge": [2.58]}, "largest_move_of_a_host_atom_Å": 2.33, "the_cell's_moment_μB": 5, "moment_on_the_guest_μB": 4.29, "highest_filled_orbital": {"eV": -0.07, "percent_on_the_guest": 5}, "lowest_empty_orbital": {"eV": 1.23, "percent_on_the_guest": 5}}}}, "HSE06": {"moments_and_shares": "Hirshfeld's and Voronoi's, in our DFT code", "by_charge": {"+2": {"nearest_atoms_Å": {"S": [2.38, 2.43, 2.44], "Ge": [2.54, 2.78, 2.84]}, "largest_move_of_a_host_atom_Å": 0.45, "the_cell's_moment_μB": 5, "moment_on_the_guest_μB": 4.34, "highest_filled_orbital": {"eV": -0.21, "percent_on_the_guest": 4}, "lowest_empty_orbital": {"eV": 1.61, "percent_on_the_guest": 6}}, "0": {"nearest_atoms_Å": {"S": [2.39, 2.45], "Se": [2.57], "Ge": [2.61]}, "largest_move_of_a_host_atom_Å": 2.38, "the_cell's_moment_μB": 5, "moment_on_the_guest_μB": 4.53, "highest_filled_orbital": {"eV": -0.08, "percent_on_the_guest": 2}, "lowest_empty_orbital": {"eV": 1.63, "percent_on_the_guest": 1}}}}, "DD-RSH-CAM": {"moments_and_shares": "Hirshfeld's and Voronoi's, in our DFT code", "by_charge": {"+2": {"nearest_atoms_Å": {"S": [2.42, 2.46, 2.47], "Ge": [2.57, 2.82, 2.87]}, "largest_move_of_a_host_atom_Å": 0.46, "the_cell's_moment_μB": 5, "moment_on_the_guest_μB": 4.55, "highest_filled_orbital": {"eV": -0.25, "percent_on_the_guest": 1}, "lowest_empty_orbital": {"eV": 1.59, "percent_on_the_guest": 2}}, "0": {"nearest_atoms_Å": {"S": [2.42, 2.49], "Se": [2.61], "Ge": [2.64]}, "largest_move_of_a_host_atom_Å": 2.39, "the_cell's_moment_μB": 5, "moment_on_the_guest_μB": 4.68, "highest_filled_orbital": {"eV": -0.08, "percent_on_the_guest": 2}, "lowest_empty_orbital": {"eV": 1.59, "percent_on_the_guest": 1}}}}}, "structure": {"host": {"relaxed_in": "r²SCAN+rVV10", "relaxed_by": "our DFT code", "cell": {"a": 5.773, "b": 5.773, "c": 11.269, "alpha": 101.96, "beta": 101.63, "gamma": 101.46}, "sites": [["Ge", "2i", 0.1141, 0.2519, 0.1172], ["Ge", "2i", 0.2436, 0.6238, 0.6297], ["Ge", "2i", 0.2426, 0.8629, 0.371], ["Ge", "2i", 0.3783, 0.2491, 0.8775], ["Se", "2i", 0.299, 0.2985, 0.3499], ["S", "2i", 0.1939, 0.2135, 0.657], ["S", "2i", 0.2077, 0.6946, 0.1495], ["S", "2i", 0.2966, 0.8087, 0.8512]], "starting_structure": "an ordered model of a disordered alloy, made by putting other elements into a structure from the Materials Project or the Crystallography Open Database and relaxing it with the learned potential PET-OMat"}, "defect_in_r²SCAN+rVV10": {"supercell_vectors_Å": [[2.353, -11.303, 0.0], [-11.546, -0.059, -0.001], [-3.515, 2.827, -10.665]], "the_16_nearest_atoms_from_the_guest_by_charge_Å": {"+2": [["S", 0.62, -0.43, -2.22], ["S", 1.88, 0.72, 1.32], ["S", -0.32, -2.01, 1.29], ["Ge", -1.79, 1.42, 1.08], ["Ge", -1.83, -0.92, -1.82], ["Ge", 0.51, 2.03, -1.86], ["Ge", 2.18, -1.77, 1.09], ["Se", -1.15, 0.96, 3.46], ["Ge", -0.97, -1.58, 3.68], ["Ge", 1.36, 1.31, 3.72], ["S", -2.86, 2.34, -1.97], ["Ge", -3.8, -1.58, 0.91], ["Ge", 0.73, 4.05, 0.91], ["S", -1.68, -3.3, -2.03], ["S", 2.89, 2.38, -2.0], ["S", -1.71, 3.74, 1.25]], "0": [["S", 2.3, 0.52, 0.11], ["S", -0.65, 0.44, 2.28], ["Se", -0.04, -2.54, 0.05], ["Ge", -2.03, 0.04, -1.59], ["Se", -1.19, 3.17, 0.13], ["S", 0.95, -1.02, -3.17], ["Ge", 2.07, 2.89, -0.16], ["Ge", 2.73, 0.08, 2.46], ["Ge", 0.12, 2.27, -2.9], ["S", -3.67, 0.49, 0.12], ["Ge", -2.51, -2.88, -0.08], ["Ge", 0.44, -2.84, 2.53], ["Ge", -0.68, 2.85, 2.63], ["Ge", -2.98, 0.01, 2.63], ["Ge", 3.19, -2.79, -0.18], ["S", 2.81, -2.36, 2.22]]}}}, "notes": {"on all the methods": ["Charges from +5 to −3 were calculated, in a supercell of 64 atoms whose images lie 11.5 Å apart. There, at one mean-value k-point, away from Γ, VASP relaxed 327 defect structures with PBEsol, and then, with r²SCAN+rVV10, the best at each charge that the defect held. A relaxation stops, often at its first step in the second functional, once it is predicted to gain under 4 meV more in the first or 8 meV in the second (16 after its first step), and that gain is counted. One that runs out of steps may have up to 50 meV left. The size correction (after Kumagai and Oba) uses a static permittivity of 17 to 21 by axis. Of the structures in PBEsol, 168 began from random places, at charges of +3, +2, +1, 0, −1, −2 and −3, and five of these came to no usable end. An earlier best structure at each such charge was also relaxed further in PBEsol, towards a tolerance of 0.2 meV. Where PBEsol left other forms near the best there, the lowest few were relaxed in r²SCAN+rVV10 too. Last, three in PBEsol began from the best structure of a nearby charge. That stage, with its finds carried to nearby charges, lowered the first supercell's own state by 0.61 eV at −3. Since the first supercell's size can decide between close structures, three more of them, at charges of −1 and −2, were relaxed in r²SCAN+rVV10 in a larger one too. No clearly lower state came of that. After all that, two more structures were supplied, since other runs of ours suggested a lower state or a further stable charge. At −2 there was one that we had relaxed from HSE06's structure in a first pass. At 0 there was one that we had reached by relaxations, at this charge or others, from a starting structure with the guest in a host atom's place and that atom beside it. Each was relaxed in r²SCAN+rVV10 in the first supercell and, if it was sound there, in the larger one, which decides. That lowered r²SCAN+rVV10's own state by 0.52 eV at 0 and 0.11 eV at −2. Each form that we had reached so was also tried in PBEsol at any nearby charge where it seemed promising, and only the best were supplied.", "But for what was supplied, only its likeliest places and some random ones were calculated, so a lower one may have been missed.", "A guest that takes a host atom's site, and leaves that atom between the others, can count as this defect too, but the search often misses such forms. The values aren't compared with those of the two as separate defects, which may cost less.", "At a charge of 0 it has in effect taken one Ge's site in the first supercell, so the atom without a site is the host's.", "Only the nearest neighbours are listed, so longer bonds may be left out.", "Every value leaves out spin–orbit coupling, which in r²SCAN+rVV10 hardly changes the host's gap.", "The host was relaxed with its symmetry kept. On a coarser k-mesh that both codes took, VASP's gap with the supercell's PAW files differs from our DFT code's in HSE06 by +0.005 eV (+0.3%), and in DD-RSH-CAM by +0.045 eV (+2.9%). The conduction-band bottom is set by our DFT code's gap, so depths below it from VASP's cells would change by as much against VASP's own.", "DD-RSH-CAM's share of exact exchange comes from the electronic permittivity in r²SCAN, and wasn't made self-consistent. Fitted to the screening in the random-phase approximation on r²SCAN's bands, its inverse range is 1.26 Å⁻¹.", "The search can still miss a lower structure. In 91 settled defects of a random sample, twelve further random starting structures at each charge that they held lowered the least energy at some Fermi level by over 0.1 eV in 11, in r²SCAN's first supercell. The median of those falls was 0.4 eV (17% of the gap), and the largest 1.9 eV. Counting unstable charges too, 27 of 424 states fell by over 0.1 eV. This record's search had one more round than was tested there, and how often that still misses a structure wasn't measured.", "To scale any error here, 0.1 eV is 6.2% of this crystal's gap in HSE06. The tests and other runs of ours that the methods' notes cite mostly used earlier builds of the programs."], "on r²SCAN+rVV10": ["At a charge of −1, HSE06's search found another spin lower, by up to 0.32 eV. That may not have been run or counted in r²SCAN, so its energy there may be too high, and a level wrong or missing.", "Aligned by the mean electrostatic potential, HSE06's valence-band top lies 0.19 eV below r²SCAN+rVV10's, and its conduction-band bottom 0.19 eV above r²SCAN+rVV10's, whose gap is 1.24 eV with the supercell's settings. Unless it is said below, a deep level stays put while those edges move, so its depth changes by that edge's shift.", "With r²SCAN+rVV10, VASP also relaxed the states that are stable or nearly so in a larger supercell, of 144 atoms whose images lie 15.3 Å apart, and corrected them likewise. That changed their energies by −0.06 eV at +2, +0.01 eV at +1, +0.09 eV at 0, +0.08 eV at −1, +0.03 eV at −2 and +0.05 eV at −3. In that cell they and the perfect crystal were last relaxed with four k-points in place of one, which by itself changed their energies by up to 0.07 eV. One more state was run in that cell, but at a charge of +3, a carrier that was held in the first cell didn't stay localised there by our test, which can be too strict, so its energy is less sure. The results include those changes, while the structures and the relaxation that follows a capture are the first cell's. Any other charge takes the change of the nearest one that was repeated. Counting from the valence-band top, the first cell alone gave (+2/0) at 0.65 eV.", "The level (+2/0) takes more than one electron at once (negative U), and there the charge +1 lies 0.16 eV higher. No negative state was found to be stable in the gap (though the crossing (0/−2) lies only 0.06 eV inside the conduction band).", "At a charge of +2, with five unpaired electrons and 92% of the atoms' spin on one Mn, it has 3 S at 2.34 to 2.41 Å and 3 Ge at 2.53 to 2.80 Å. At a charge of 0, with five unpaired electrons and 95% of the atoms' spin on one Mn, it has 2 S at 2.36 to 2.41 Å, 1 Se at 2.54 Å and 1 Ge at 2.58 Å, and one Ge atom has moved 2.3 Å away from it.", "At a charge of −3 it or the atoms near it can rearrange, but the best such structure that was found misses being stable by 0.12 eV where it comes nearest: it has 3 S at 2.25 to 2.47 Å and 3 Ge at 2.27 to 2.34 Å, and 2 Ge atoms have moved 0.9 to 1.1 Å off their sites.", "These energies put the crystal 27 meV per atom above its competing phases of other formulas, which is within the functional's error, so it is taken as level with them, which narrows the chemical potentials' range or fixes them. From its element at 0 K, whatever else that would form, it costs 1.80 eV less.", "At a charge of +1 the defect can capture a hole from the valence-band top, which frees 0.87 eV. The atoms then move, by 7.2 amu^½ Å in mass-weighted distance, and give 0.39 eV to phonons, so the emission peaks at 0.49 eV. Of that relaxation, 0.07 eV is the correction for the cell's size, mostly for the ions' polarisation beyond it. The motion and its forces are only those within the cell. By the forces that set off that motion, the phonons' mean energy is 18 meV, and so the Huang–Rhys factor is 21. That makes the band 0.20 eV wide at half its height in the cold, and 0.34 eV at 300 K. The two states' parabolas cross 0.15 eV up, which is the classical barrier to capture without light. Any error in HSE06's gap passes into these energies. This capture is at the level (+2/+1), 0.87 eV above the valence-band top and 0.74 eV below the conduction-band bottom. That isn't among the levels above, since the state at a charge of +1 misses being stable by 0.16 eV where it comes nearest. In that state, with four unpaired electrons and 90% of the atoms' spin on one Mn, it has 3 S at 2.30 to 2.58 Å and 3 Ge at 2.52 to 2.76 Å. Stiff modes rule the phonons' mean energy, so the Huang–Rhys factor is a lower bound. This isn't the light of a transition within Mn's own d or f shells, which wasn't calculated. In our tests of an earlier version of this method in GaN, emission peaks were 0.15 to 0.9 eV too low, or 4 to 26% of its gap.", "Where Mn has a partly filled d or f shell, its levels are less sure, since r²SCAN misplaces such a shell.", "No formation energy is given at a charge of +5, where the spin that lay lowest in PBEsol had some of its charge in a band, so that the one that was kept may be an excited state.", "The chemical potentials rest on energies at 0 K in r²SCAN+rVV10, by our DFT code, of the elements, the host and any competing phases, each relaxed within its symmetry and searched for lower magnetic states in small cells. Those phases were picked from lists of known and predicted crystals by earlier calculations and learned potentials' estimates, so one may have been missed. Unmeasured cells that seem to be only the host with a little of the guest weren't counted."], "on HSE06": ["Our DFT code then relaxed the perfect cell and 14 of the defect's structures in HSE06, on the same lattice but without dispersion forces. The perfect cell's atoms moved by up to 0.02 Å, which gained 0.02 eV, and the defect's structures were given the same moves beforehand. The valence-band top and the gap of 1.64 eV are HSE06's by our DFT code for the crystal's own cell, whose atoms were relaxed likewise, but on a k-mesh and with its symmetry kept. That widened the gap by 0.02 eV.", "At each structure's end our DFT code searched for a lower electronic state, with the net spin free. The atoms were held in that search, so it can miss a state that is lower only once they have moved. At a charge of −1 the state that counts is that search's, with four unpaired electrons, and lies 0.32 eV below the state with two unpaired electrons from which the search began, which is part of its gain on relaxing.", "At a charge of −2 the defect was also relaxed from the structure and spin that it has in DD-RSH-CAM, which gave the state that counts, whose gain on relaxing is from there. Last, this hybrid relaxed the defect straight from each supplied structure. At 0 that gave the state that counts, whose gain on relaxing is from there. At −2 that gave no clearly lower state that is counted.", "With r²SCAN+rVV10, VASP also relaxed the states that are stable or nearly so in a larger supercell, of 144 atoms whose images lie 15.3 Å apart, and corrected them likewise. That changed their energies by −0.06 eV at +2, +0.01 eV at +1, +0.09 eV at 0, +0.08 eV at −1, +0.03 eV at −2 and +0.05 eV at −3. In that cell they and the perfect crystal were last relaxed with four k-points in place of one, which by itself changed their energies by up to 0.07 eV. One more state was run in that cell, but at a charge of +3, a carrier that was held in the first cell didn't stay localised there by our test, which can be too strict, so its energy is less sure. HSE06 wasn't run in that cell, and its energies at those charges are given the same changes. Any other charge takes the change of the nearest one that was repeated.", "As the Fermi level rises through the gap, the defect's charge goes from +2 to 0. (+2/0) lies 0.71 eV above the valence-band top and 0.93 eV below the conduction-band bottom. It takes more than one electron at once (negative U), and there the charge +1 lies 0.34 eV higher. No negative state was found to be stable in the gap (though the crossing (0/−2) lies only 0.17 eV inside the conduction band).", "Counting from the valence-band top, the study from r²SCAN+rVV10's energies, in HSE06's gap of 1.62 eV on r²SCAN's structure, has (+2/0) at 0.72 eV.", "At a charge of +2, with five unpaired electrons and 87% of the atoms' spin on one Mn, it has 3 S at 2.38 to 2.44 Å and 3 Ge at 2.54 to 2.84 Å. At a charge of 0, with five unpaired electrons and 91% of the atoms' spin on one Mn, it has 2 S at 2.39 to 2.45 Å, 1 Se at 2.57 Å and 1 Ge at 2.61 Å, and one Ge atom has moved 2.4 Å away from it.", "In HSE06 some of the charge is in a band at a charge of +5, so that state is left out.", "The defect's own relaxation in HSE06 gained 0.05 eV at +3, 0.03 eV at +2, 0.04 eV at +1, 0.03 eV at 0, 0.44 eV at −1, 0.03 eV at −2 and 0.04 eV at −3.", "The following capture's numbers are only for information, and aren't settled, since one of its two states isn't counted as stable. At a charge of +1 the defect can capture a hole from the valence-band top, which frees 1.05 eV. The atoms then move, by 7.3 amu^½ Å in mass-weighted distance, and give 0.48 eV to phonons, so the emission peaks at 0.57 eV. Of that relaxation, 0.07 eV is the correction for the cell's size, mostly for the ions' polarisation beyond it. The motion and its forces are only those within the cell. By the forces that set off that motion, the phonons' mean energy is 17 meV, and so the Huang–Rhys factor is 28. That makes the band 0.21 eV wide at half its height in the cold, and 0.38 eV at 300 K. The two states' parabolas cross 0.17 eV up, which is the classical barrier to capture without light. Any error in HSE06's gap passes into these energies. This capture is at the level (+2/+1), 1.05 eV above the valence-band top and 0.59 eV below the conduction-band bottom. That isn't among the levels above, since the state at a charge of +1 misses being stable by 0.34 eV where it comes nearest. In that state, with four unpaired electrons and 84% of the atoms' spin on one Mn, it has 3 S at 2.31 to 2.63 Å and 3 Ge at 2.56 to 2.82 Å.", "Where Mn has a partly filled d or f shell, its levels are less sure, since its starting structures and spins come mostly from semilocal functionals, and a hybrid too can misplace such a shell."], "on DD-RSH-CAM": ["Our DFT code then relaxed the perfect cell and 13 of the defect's structures in DD-RSH-CAM, on the same lattice but without dispersion forces. The perfect cell's atoms moved by up to 0.01 Å, which gained 0.01 eV, and the defect's structures were given the same moves beforehand. The valence-band top and the gap of 1.57 eV are DD-RSH-CAM's by our DFT code for the crystal's own cell, whose atoms were relaxed likewise, but on a k-mesh and with its symmetry kept. That widened the gap by 0.01 eV. DD-RSH-CAM's share of exact exchange falls from 100% at short range to 9% at long range, which is the inverse of the crystal's electronic permittivity, and is half way between at 0.4 Å.", "At each structure's end our DFT code searched for a lower electronic state, with the net spin free. The atoms were held in that search, so it can miss a state that is lower only once they have moved. At a charge of −1 the state that counts is that search's, with four unpaired electrons, and lies 0.40 eV below the state with two unpaired electrons from which the search began, which is part of its gain on relaxing. At a charge of −2 the state that counts is that search's, with five unpaired electrons, and lies 0.48 eV below the state with three unpaired electrons from which the search began, which is part of its gain on relaxing. At a charge of −3 it found a state 2.23 eV lower, with a net moment of 4.0 μB, which isn't counted, since a carrier is in a band or a wide orbital there, which gains too much by exchange with itself in so small a cell.", "Last, this hybrid relaxed the defect straight from each supplied structure. At 0 that gave the state that counts, whose gain on relaxing is from there. At −2 that gave no clearly lower state that is counted.", "With r²SCAN+rVV10, VASP also relaxed the states that are stable or nearly so in a larger supercell, of 144 atoms whose images lie 15.3 Å apart, and corrected them likewise. That changed their energies by −0.06 eV at +2, +0.01 eV at +1, +0.09 eV at 0, +0.08 eV at −1, +0.03 eV at −2 and +0.05 eV at −3. In that cell they and the perfect crystal were last relaxed with four k-points in place of one, which by itself changed their energies by up to 0.07 eV. One more state was run in that cell, but at a charge of +3, a carrier that was held in the first cell didn't stay localised there by our test, which can be too strict, so its energy is less sure. DD-RSH-CAM wasn't run in that cell, and its energies at those charges are given the same changes. Any other charge takes the change of the nearest one that was repeated.", "As the Fermi level rises through the gap, the defect's charge goes from +2 to 0. (+2/0) lies 0.64 eV above the valence-band top and 0.93 eV below the conduction-band bottom. It takes more than one electron at once (negative U), and there the charge +1 lies 0.46 eV higher. No negative state was found to be stable in the gap (though the crossing (0/−2) lies only 0.26 eV inside the conduction band).", "Counting from the valence-band top, the study from r²SCAN+rVV10's energies, in HSE06's gap of 1.6 eV, has (+2/0) at 0.72 eV. That puts (+2/0) 0.90 eV below HSE06's conduction-band bottom.", "At a charge of +2, with five unpaired electrons and 91% of the atoms' spin on one Mn, it has 3 S at 2.42 to 2.47 Å and 3 Ge at 2.57 to 2.87 Å. At a charge of 0, with five unpaired electrons and 93% of the atoms' spin on one Mn, it has 2 S at 2.42 to 2.49 Å, 1 Se at 2.61 Å and 1 Ge at 2.64 Å, and one Ge atom has moved 2.4 Å away from it.", "In DD-RSH-CAM some of the charge is in a band at a charge of +5, so that state is left out.", "The defect's own relaxation in DD-RSH-CAM gained 0.22 eV at +3, 0.09 eV at +2, 0.13 eV at +1, 0.07 eV at 0, 0.92 eV at −1, 1.03 eV at −2 and 0.20 eV at −3.", "The following capture's numbers are only for information, and aren't settled, since one of its two states isn't counted as stable. At a charge of +1 the defect can capture a hole from the valence-band top, which frees 1.10 eV. The atoms then move, by 7.6 amu^½ Å in mass-weighted distance, and give 0.45 eV to phonons, so the emission peaks at 0.65 eV. Of that relaxation, 0.06 eV is the correction for the cell's size, mostly for the ions' polarisation beyond it. The motion and its forces are only those within the cell. By the forces that set off that motion, the phonons' mean energy is 16 meV, and so the Huang–Rhys factor is 28. That makes the band 0.20 eV wide at half its height in the cold, and 0.37 eV at 300 K. The two states' parabolas cross 0.23 eV up, which is the classical barrier to capture without light. Any error in DD-RSH-CAM's gap passes into these energies. This capture is at the level (+2/+1), 1.10 eV above the valence-band top and 0.47 eV below the conduction-band bottom. That isn't among the levels above, since the state at a charge of +1 misses being stable by 0.46 eV where it comes nearest. In that state, with four unpaired electrons and 85% of the atoms' spin on one Mn, it has 3 S at 2.37 to 2.64 Å and 3 Ge at 2.57 to 2.85 Å.", "Where Mn has a partly filled d or f shell, its levels are less sure, since its starting structures and spins come mostly from semilocal functionals, and a hybrid too can misplace such a shell."]}, "run_times": ["HSE06 single point, with a search for lower states, in our DFT code, 2 runs (64 to 65 atoms): 366 to 410 s each on 8 vCPUs (AMD EPYC).", "HSE06 relaxation, with a search for lower states, in our DFT code, 14 runs (64 to 65 atoms): 220 to 6,940 s each on 8 vCPUs (AMD EPYC, Intel Xeon).", "HSE06 band edges of the host in our DFT code, 2 runs (16 atoms): 30 to 55 s each on 16 vCPUs (AMD EPYC).", "HSE06 relaxation of the host's own cell in our DFT code (16 atoms): 64 s on 8 vCPUs (Intel Xeon).", "DD-RSH-CAM single point, with a search for lower states, in our DFT code (64 atoms): 375 s on 8 vCPUs (AMD EPYC).", "DD-RSH-CAM relaxation, with a search for lower states, in our DFT code, 13 runs (64 to 65 atoms): 771 to 9,224 s each on 8 vCPUs (AMD EPYC, Intel Xeon).", "DD-RSH-CAM band edges of the host in our DFT code, 2 runs (16 atoms): 67 to 84 s each on 16 vCPUs (Intel Xeon).", "DD-RSH-CAM relaxation of the host's own cell in our DFT code (16 atoms): 215 s on 8 vCPUs (Intel Xeon).", "HSE06 relaxation, with a search for lower states, in our DFT code, 2 runs (65 atoms): 24 to 26 s each on one H100.", "DD-RSH-CAM relaxation, with a search for lower states, in our DFT code, 2 runs (65 atoms): 32 to 33 s each on one H100.", "DD-RSH-CAM single point, with a search for lower states, in our DFT code (65 atoms): 23 s on one H100.", "HSE06 single point of a reference in our DFT code (29 atoms): 716 s on 8 vCPUs (AMD EPYC).", "r²SCAN+rVV10 single point, with a search for lower states, in our DFT code, 3 runs (64 to 65 atoms): 55 to 218 s each on 8 vCPUs (AMD EPYC, AMD EPYC 9755).", "r²SCAN+rVV10 single point of a reference in our DFT code (29 atoms): 79 s on 8 vCPUs (AMD EPYC)."]}